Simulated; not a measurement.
{"formula": "NiCu2Al4", "space_group": "I4/mmm", "property": "relaxed structure and formation energy", "method": {"name": "r²SCAN", "program": "dft", "known_error": "On alloys and other crystals with few anions or none in our tests, it missed measured formation enthalpies by 0.05 eV per atom and volumes by 1.5% on average. Its competing phases and elements may have used any of our builds. Put on one zero, their energies agreed within 0.13 meV per atom in nine of ten, but about one magnetic run in fifty ended in another state."}, "notes": ["A learned potential took the relaxation's first steps, and DFT finished it. No distortion of lower symmetry was looked for, except any that an order of spins or orbitals brings, so the crystal may be unstable against one.", "The hull is built from a list of measured and predicted phases of these elements, in the same method. Most of those were relaxed by a learned potential and then loosely by DFT, which in a few left the potential's cell as it was.", "In our tests the cohesive energies of 22 transition metals missed by 0.4 eV per atom on average, and a compound carries its elements' errors in proportion.", "The states at the Fermi level are averaged over about 0.1 eV.", "The formation energy is relative to ferromagnetic fcc Ni, fcc Cu and fcc Al.", "Our list of phases has no other structure of this formula, so none was compared."], "structure": {"cell": {"a": 5.747, "c": 5.85}, "sites": [["Ni", "2a", 0, 0, 0], ["Cu", "4c", 0, 0.5, 0], ["Al", "8f", 0.25, 0.25, 0.25]], "relaxed_in": "r²SCAN", "before_relaxation": {"source": "a calculated one from the Alexandria database", "space_group": "I4/mmm", "cell": {"a": 5.798, "c": 5.907}, "sites": [["Ni", "2a", 0, 0, 0], ["Cu", "4c", 0, 0.5, 0], ["Al", "8f", 0.25, 0.25, 0.25]]}}, "values": {"formation_energy_eV_per_atom": -0.301, "energy_above_hull_meV_per_atom": 93, "cohesive_energy_eV_per_atom": 4.13, "band_gap_eV": 0.0, "states_at_fermi_level_per_eV_per_atom": 0.22, "unenhanced_sommerfeld_coefficient_mJ_per_K2_per_mol_of_atoms": 0.52, "density_g_per_cm3": 5.05, "volume_Å3_per_atom": 13.8, "magnetic_order": "none", "dimensions_of_bonding": 3, "is_polar": false, "nearest_neighbours_Å": {"Cu–Al": 2.5, "Ni–Al": 2.5}, "neighbours": {"Ni": "8 Al at 2.50 Å and 4 Cu at 2.87 Å [distorted cuboctahedron]", "Cu": "8 Al at 2.50 Å, 2 Ni at 2.87 Å and 2 Cu at 2.92 Å [distorted cuboctahedron]", "Al": "2 Ni at 2.50 Å, 4 Cu at 2.50 Å and 6 Al (4 at 2.87 and 2 at 2.92 Å)"}, "lowest_mixture_of_other_formulas": [{"formula": "NiCuAl3", "space_group": "P3m1", "share_of_atoms": 0.714, "formation_energy_eV_per_atom": -0.457, "structure_is_from": "our own calculations"}, {"formula": "CuAl", "space_group": "C2/m", "share_of_atoms": 0.286, "formation_energy_eV_per_atom": -0.238, "structure_is_from": "the Materials Project"}], "energy_above_that_mixture_meV_per_atom": 93}, "notes_on_the_results": {"notes": ["No lower state came from starting with parallel or opposed spins."]}, "run_times": {"relaxation_and_ground_state": ["The learned potential PET-OMat, first guess at the structure, which DFT may not use (7 atoms): 8 s on 4 vCPUs (Intel Xeon).", "r²SCAN single point, 9 runs: from 7 s (7 atoms, 7×7×7 k-mesh, light settings) to 31 s (14 atoms, 180 k-points, spin-polarised, light settings) on 4 vCPUs (Intel Xeon), summing to 2.0 min.", "r²SCAN single point (14 atoms, 180 k-points, spin-polarised, light settings): 7 s on 16 vCPUs (AMD EPYC).", "r²SCAN relaxation (7 atoms, 8×8×8 k-mesh, 6 steps): 18 s on 4 vCPUs (Intel Xeon).", "r²SCAN single point with band energies (7 atoms, 8×8×8 k-mesh, bands at 215 k-points): 32 s on 4 vCPUs (Intel Xeon).", "Together these used 14 vCPU-minutes."]}}